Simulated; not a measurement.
{"subject": "A step of wet etching: the Si–Ge bond of SiH₂(GeH₃)–GeH₃, attacked in water by OH⁻, with 2 further water molecules", "context": "The cluster is a free molecule that stands for one site of SiGe, with no lattice to hold it. The etchant is met in TMAH, KOH and ammonia baths. Clusters and etchants are crossed systematically, so this needn't be a workable etch, and one step's rate isn't a film's etch rate.", "cluster_smiles": "[GeH3][SiH2:1][GeH3:2]", "etchant_smiles": "[OH-:3]", "numbered_atoms": "1 is the centre, 2 leaves it, and 3 or an atom like it attacks. Protons on N, O, S and halogens are free to move, so the names are of the starting forms.", "total_charge": -1, "method": {"search": "A learned potential (OrbMol-v2), with a correction for the solvent that we fitted to DFT, searched at random for the complexes, intermediates and saddles, with protons passing directly or by way of the other molecules. It kept only paths on which the named etchant breaks the named bond, though a water may bind the centre too, and which leave the cluster's other bonds whole. So an attack by another of the molecules, on another bond or on a capping group may be faster. Most of that search ran on a quicker network that we taught to copy the potential, which then refined the lowest. All structures are closed shells, so no path by way of radicals, or of the solid's own electrons and holes, was searched.", "structures_and_vibrations": "B3LYP-D4 in PySCF, in a C-PCM continuum of water with SMD's radii (but at least 2 Å for metals), then converged the lowest candidates, followed each saddle downhill to both its ends by relaxations in short steps, and gave the vibrations, by differences of its forces. Its basis is def2-SVP on H to F, and def2-TZVP on heavier atoms without the main groups' f functions, with diffuse functions on N, chalcogens and halogens. Every structure, vibration and energy here is from DFT or beyond. ", "energies": "Final energies are single points by PySCF, in the def2-TZVPD basis with density fitting, in SMD's continuum of water at 25 °C, with SMD18's radii for Br and I and at least 2 Å for each metal. Elements past Kr have def2's scalar-relativistic core potentials, and there is no other relativity, no spin–orbit coupling and no counterpoise correction. The second continuum is C-PCM, with 1.2 times the van der Waals radii (1.32 Å for H, and at least 2.4 Å for metals) and no surface tensions. The values in a vacuum are on the same structures. There most ions with two or more negative charges don't bind their last electrons, which only the basis holds in. CCSD(T) is a composite estimate of its basis limit in a vacuum, with ωB97M-V's solvation energy added: Hartree–Fock in quadruple zeta, MP2's correlation extrapolated from triple and quadruple zeta (both by PySCF), and Psi4's DLPNO-CCSD(T) less its local MP2 in triple zeta, with its normal cut-offs, but for a tight one on pairs and looser ones on triples. The bases are jun-cc-pV(n+d)Z for H, B to F and Al to Cl, cc-pwCVnZ for the d block, and aug-cc-pwCVnZ less its highest diffuse shell for the heavier p block, with core potentials from Cu on. The d block's outer cores and the heavier p block's d shells are correlated, and other cores are frozen. On 14 small reactions of ours, the local approximation was 0.014 eV (0.6% of their mean size) from canonical CCSD(T) on average, and at most 0.04 eV (3%), and bound every complex a little too weakly.", "charges_and_bond_orders": "Charges, Wiberg's bond orders (both in intrinsic atomic orbitals) and frontier levels are ωB97M-V's in SMD. Atoms are numbered by their lines in that point's own structure, and angles are in degrees.", "free_energies": "A free energy adds to each method's energy the zero-point and thermal terms of a rigid rotor and harmonic oscillator, with Grimme's free-rotor entropy for soft modes, at 1 mol/L. Each state is the lowest arrangement that was found for it, with no symmetry number or entropy of conformers, so values are for one bond. Changes of conformer and of hydrogen bonds, the moves of protons away from an intermediate's centre or within the reactants' and products' complexes, and a metal's uptake of water are all taken to be fast.", "barriers_and_rates": "The barrier is the largest rise in free energy along the path, from the separate reactants, their complex, or any intermediate that is reached before that rise's top. B3LYP-D4, with estimated thermal terms, judges which minima off the path are so reached. But where such a minimum seemed deep enough to raise the barrier, and its way in lay within about 30 kJ/mol of that top, ωB97M-V at 25 °C settles it for all methods. Every method's barrier is along the path that is lowest by ωB97M-V, which needn't be its own lowest. Rates are Eyring's, with no tunnelling or recrossing. The continuum is that of pure water at 25 °C at every temperature, which is a rough stand-in for a hot or concentrated bath, and its own entropy is counted in the energy. Bringing molecules together costs a gas's entropy here, so a barrier from the separate reactants probably grows too fast with temperature, by roughly 15 kJ/mol in 100 K, and these rates give no reliable activation energy."}, "known_errors": "These calculations missed their check against measurements, in every method. On 31 measured rates of molecules in water, ωB97M-V's barriers are 13 kJ/mol (17%) off on average, which is over a hundredfold in rate. It orders 49 of 53 clearly different pairs of molecules' rates rightly, but its differences are about as far off as the measured ones are large. Against 19 etch rates of Si, Ge and their compounds, each taken as one site's barrier, it's 27 kJ/mol (30%) off, and orders only 16 of 21 clear pairs rightly, so it doesn't predict selectivities. Its 22 activation energies are 30 kJ/mol (51%) too low on average. No molecule tested an oxidation, fluoride's attack on Si, or any bond of Si or Ge but Si–O, and nothing tested HfO₂, ZrO₂, a low-k film or any III–V compound but AlN. For bonds of Ge, ωB97M-V rightly makes SiGe slower than Si in TMAH, but with a barrier 40 kJ/mol (46%) too high. That of Ge in H₂O₂ is 57 (83%) too high, which wrongly makes it slower than Si there, though it really etches far faster. Water's own path also runs in such a bath, so a barrier above water's doesn't mean that this etchant slows the step. In our own tests, three new searches in place of the one, with an earlier and less thorough way of following them up, moved 102 barriers by 4 kJ/mol (6%) on average, 13 of them by over 10, and by at most 26. Converging and vibrating the structures again in a triple-zeta basis on every atom moved 21 smaller cases' barriers by 1.2 kJ/mol (1.4%) on average, and by at most 4. The forces leave out the grid's response. Adding it, on a finer grid, moved 34 structures' free energies by 0.3 kJ/mol on average (0.4% of a typical barrier), and by at most 3.", "separate_reactants": {"about": "The zero of every level is the cluster alone at 1 mol/L, and the etchant together with its waters at 1 mol/L, each in the continuum.", "cluster": {"centre": "Si2", "centre's_charge": 0.28, "centre's_neighbours": [{"atoms": "Si2–Ge3", "group": "GeH₃, which leaves", "length_ang": 2.39, "bond_order": 1.0, "charge": 0.23}, {"atoms": "Si2–Ge1", "group": "GeH₃", "length_ang": 2.391, "bond_order": 1.0, "charge": 0.23, "angle_from_the_leaving_atom": 111}, {"atoms": "Si2–H7", "group": "H", "length_ang": 1.488, "bond_order": 0.96, "charge": -0.12, "angle_from_the_leaving_atom": 110}, {"atoms": "Si2–H8", "group": "H", "length_ang": 1.488, "bond_order": 0.96, "charge": -0.12, "angle_from_the_leaving_atom": 109}], "highest_filled_eV": -9.557, "lowest_empty_eV": 1.316}, "etchant_with_its_waters": {"molecules": "OH⁻ + 2 H₂O", "highest_filled_eV": -9.597}}, "mechanism": "associative: the centre takes a new group, and the bond breaks afterwards", "lowest_path_found": [{"point": "the reactants' complex", "molecules": "Ge₂SiH₈ + OH⁻ + 2 H₂O", "free_energy_at_25_C_kJ_per_mol": {"ωB97M-V": 28.0, "PBE0-D3(BJ)": 28.9, "r²SCAN-D4": 27.0, "LC-ωPBE-D3(BJ)": 28.1, "ωB97M-V in C-PCM": 34.9}, "energy_without_thermal_terms_by_ωB97M-V_kJ_per_mol": -20.6, "centre": "Si2", "centre's_charge": 0.28, "centre's_neighbours": [{"atoms": "Si2–Ge3", "group": "GeH₃, which leaves", "length_ang": 2.389, "bond_order": 1.0, "charge": 0.23}, {"atoms": "Si2–Ge1", "group": "GeH₃", "length_ang": 2.389, "bond_order": 1.0, "charge": 0.23, "angle_from_the_leaving_atom": 110}, {"atoms": "Si2–H10", "group": "H", "length_ang": 1.489, "bond_order": 0.96, "charge": -0.12, "angle_from_the_leaving_atom": 109}, {"atoms": "Si2–H11", "group": "H", "length_ang": 1.486, "bond_order": 0.96, "charge": -0.12, "angle_from_the_leaving_atom": 111}]}, {"point": "saddle 1", "what": "Between the two ends of its descents, Si2–O4 forms.", "unstable_mode_per_cm": "106i", "that_mode_mostly_changes": ["Si2–O4"], "free_energy_at_25_C_kJ_per_mol": {"ωB97M-V": 41.3, "PBE0-D3(BJ)": 45.6, "r²SCAN-D4": 42.2, "LC-ωPBE-D3(BJ)": 46.8, "ωB97M-V in C-PCM": 30.2}, "energy_without_thermal_terms_by_ωB97M-V_kJ_per_mol": -14.3, "centre": "Si2", "centre's_charge": 0.36, "centre's_neighbours": [{"atoms": "Si2–Ge3", "group": "GeH₃, which leaves", "length_ang": 2.381, "bond_order": 0.99, "charge": 0.22}, {"atoms": "Si2–Ge1", "group": "GeH₃", "length_ang": 2.383, "bond_order": 0.99, "charge": 0.22, "angle_from_the_leaving_atom": 115}, {"atoms": "Si2–O4", "group": "OH", "length_ang": 2.409, "bond_order": 0.14, "charge": -0.92, "hydrogen_bonds_accepted": 2, "angle_from_the_leaving_atom": 81}, {"atoms": "Si2–H10", "group": "H", "length_ang": 1.483, "bond_order": 0.94, "charge": -0.13, "angle_from_the_leaving_atom": 118}, {"atoms": "Si2–H11", "group": "H", "length_ang": 1.523, "bond_order": 0.86, "charge": -0.21, "angle_from_the_leaving_atom": 101}]}, {"point": "intermediate 1", "what": "an adduct", "molecules": "Ge₂SiH₉O⁻ + 2 H₂O", "free_energy_at_25_C_kJ_per_mol": {"ωB97M-V": 9.8, "PBE0-D3(BJ)": 15.3, "r²SCAN-D4": 13.1, "LC-ωPBE-D3(BJ)": 24.9, "ωB97M-V in C-PCM": -5.4}, "energy_without_thermal_terms_by_ωB97M-V_kJ_per_mol": -41.6, "centre": "Si2", "centre's_charge": 0.66, "centre's_neighbours": [{"atoms": "Si2–Ge3", "group": "GeH₃, which leaves", "length_ang": 2.389, "bond_order": 0.95, "charge": 0.17}, {"atoms": "Si2–Ge1", "group": "GeH₃", "length_ang": 2.702, "bond_order": 0.59, "charge": -0.11, "angle_from_the_leaving_atom": 87}, {"atoms": "Si2–O4", "group": "OH", "length_ang": 1.808, "bond_order": 0.46, "charge": -0.88, "hydrogen_bonds_accepted": 2, "angle_from_the_leaving_atom": 94}, {"atoms": "Si2–H10", "group": "H", "length_ang": 1.49, "bond_order": 0.9, "charge": -0.18, "angle_from_the_leaving_atom": 120}, {"atoms": "Si2–H11", "group": "H", "length_ang": 1.489, "bond_order": 0.9, "charge": -0.17, "angle_from_the_leaving_atom": 121}]}, {"point": "saddle 2", "what": "Between the two ends of its descents, Si2–Ge3 breaks.", "unstable_mode_per_cm": "57i", "that_mode_mostly_changes": ["Si2–Ge3"], "free_energy_at_25_C_kJ_per_mol": {"ωB97M-V": 31.8, "PBE0-D3(BJ)": 38.4, "r²SCAN-D4": 34.8, "LC-ωPBE-D3(BJ)": 51.3, "ωB97M-V in C-PCM": 18.0}, "energy_without_thermal_terms_by_ωB97M-V_kJ_per_mol": -26.5, "centre": "Si2", "centre's_charge": 0.74, "centre's_neighbours": [{"atoms": "Si2–Ge3", "group": "GeH₃, which leaves", "length_ang": 2.82, "bond_order": 0.43, "charge": -0.18}, {"atoms": "Si2–Ge1", "group": "GeH₃", "length_ang": 2.392, "bond_order": 0.94, "charge": 0.17, "angle_from_the_leaving_atom": 86}, {"atoms": "Si2–O4", "group": "OH", "length_ang": 1.722, "bond_order": 0.63, "charge": -0.85, "hydrogen_bonds_accepted": 2, "angle_from_the_leaving_atom": 82}, {"atoms": "Si2–H10", "group": "H", "length_ang": 1.491, "bond_order": 0.89, "charge": -0.17, "angle_from_the_leaving_atom": 83}, {"atoms": "Si2–H11", "group": "H", "length_ang": 1.532, "bond_order": 0.79, "charge": -0.25, "angle_from_the_leaving_atom": 174}]}, {"point": "intermediate 2", "what": "an intermediate with the bond broken and a new group on the centre", "molecules": "GeSiH₆O + GeH₃⁻ + 2 H₂O", "free_energy_at_25_C_kJ_per_mol": {"ωB97M-V": -2.5, "PBE0-D3(BJ)": 7.7, "r²SCAN-D4": 2.2, "LC-ωPBE-D3(BJ)": 21.1, "ωB97M-V in C-PCM": -17.0}, "energy_without_thermal_terms_by_ωB97M-V_kJ_per_mol": -54.4, "centre": "Si2", "centre's_charge": 0.88, "centre's_neighbours": [{"atoms": "Si2–Ge3", "group": "GeH₃, which leaves", "length_ang": 4.103, "bond_order": 0, "charge": -0.37}, {"atoms": "Si2–Ge1", "group": "GeH₃", "length_ang": 2.392, "bond_order": 0.95, "charge": 0.17, "angle_from_the_leaving_atom": 80}, {"atoms": "Si2–O4", "group": "OH", "length_ang": 1.668, "bond_order": 0.74, "charge": -0.9, "hydrogen_bonds_accepted": 1, "angle_from_the_leaving_atom": 50}, {"atoms": "Si2–H10", "group": "H", "length_ang": 1.488, "bond_order": 0.91, "charge": -0.17, "angle_from_the_leaving_atom": 87}, {"atoms": "Si2–H11", "group": "H", "length_ang": 1.484, "bond_order": 0.93, "charge": -0.15, "angle_from_the_leaving_atom": 155}], "imaginary_modes_counted_as_real_per_cm": ["18i"]}, {"point": "saddle 3", "what": "Between the two ends of its descents, H15 moves from O4 to Ge3.", "unstable_mode_per_cm": "1306i", "that_mode_mostly_changes": ["O4–H15", "Ge3–H15"], "free_energy_at_25_C_kJ_per_mol": {"ωB97M-V": 9.5, "PBE0-D3(BJ)": 13.4, "r²SCAN-D4": 0.3, "LC-ωPBE-D3(BJ)": 24.8, "ωB97M-V in C-PCM": -4.8}, "energy_without_thermal_terms_by_ωB97M-V_kJ_per_mol": -24.9, "centre": "Si2", "centre's_charge": 0.89, "centre's_neighbours": [{"atoms": "Si2–Ge3", "group": "GeH₃, which leaves", "length_ang": 4.103, "bond_order": 0, "charge": -0.11}, {"atoms": "Si2–Ge1", "group": "GeH₃", "length_ang": 2.394, "bond_order": 0.95, "charge": 0.16, "angle_from_the_leaving_atom": 133}, {"atoms": "Si2–O4", "group": "OH", "length_ang": 1.64, "bond_order": 0.81, "charge": -0.95, "hydrogen_bonds_accepted": 2, "angle_from_the_leaving_atom": 42}, {"atoms": "Si2–H10", "group": "H", "length_ang": 1.493, "bond_order": 0.9, "charge": -0.18, "angle_from_the_leaving_atom": 69}, {"atoms": "Si2–H11", "group": "H", "length_ang": 1.492, "bond_order": 0.89, "charge": -0.19, "angle_from_the_leaving_atom": 117}], "other_changing_bonds": [{"atoms": "Ge3–H15", "length_ang": 1.834, "bond_order": 0.56}, {"atoms": "O4–H15", "length_ang": 1.254, "bond_order": 0.37}]}, {"point": "the products' complex", "molecules": "GeSiH₅O⁻ + GeH₄ + 2 H₂O", "free_energy_at_25_C_kJ_per_mol": {"ωB97M-V": -64.2, "PBE0-D3(BJ)": -47.5, "r²SCAN-D4": -59.2, "LC-ωPBE-D3(BJ)": -54.4, "ωB97M-V in C-PCM": -66.4}, "energy_without_thermal_terms_by_ωB97M-V_kJ_per_mol": -109.0, "centre": "Si2", "centre's_charge": 0.92, "centre's_neighbours": [{"atoms": "Si2–Ge3", "group": "GeH₄, which leaves", "length_ang": 4.445, "bond_order": 0, "charge": 0.39}, {"atoms": "Si2–Ge1", "group": "GeH₃", "length_ang": 2.406, "bond_order": 0.91, "charge": 0.12}, {"atoms": "Si2–O4", "group": "O", "length_ang": 1.606, "bond_order": 0.94, "charge": -1.08, "hydrogen_bonds_accepted": 2}, {"atoms": "Si2–H10", "group": "H", "length_ang": 1.502, "bond_order": 0.87, "charge": -0.21}, {"atoms": "Si2–H11", "group": "H", "length_ang": 1.5, "bond_order": 0.87, "charge": -0.21}], "imaginary_modes_counted_as_real_per_cm": ["43i"]}], "barrier": {"at_25_C_kJ_per_mol": {"ωB97M-V": 41.3, "PBE0-D3(BJ)": 45.6, "r²SCAN-D4": 42.2, "LC-ωPBE-D3(BJ)": 51.3, "ωB97M-V in C-PCM": 34.9}, "range_over_the_methods_kJ_per_mol": 16.4, "that_range_as_percent_of_ωB97M-V's_barrier": 40, "by_ωB97M-V_it_runs": "from the separate reactants to saddle 1", "its_parts_by_ωB97M-V_kJ_per_mol": {"energy_in_a_vacuum": -98.1, "the_continuum": 83.8, "zero_point_energy": 7.8, "thermal_enthalpy": 0.3, "minus_T_times_entropy": 47.6}, "the_same_rise_by_the_structures'_B3LYP-D4_kJ_per_mol": 50.2}, "rates": [{"celsius": 25, "barrier_by_ωB97M-V_kJ_per_mol": 41.3, "log10_of_the_rate_per_second_with_1_mol_per_L_of_etchant": {"ωB97M-V": 5.5, "PBE0-D3(BJ)": 4.8, "r²SCAN-D4": 5.4, "LC-ωPBE-D3(BJ)": 3.8, "ωB97M-V in C-PCM": 6.7}, "log10_of_the_dilute_rate_constant_from_the_separate_reactants_by_ωB97M-V_L_per_mol_s": 5.5}, {"celsius": 80, "barrier_by_ωB97M-V_kJ_per_mol": 50.5, "log10_of_the_rate_per_second_with_1_mol_per_L_of_etchant": {"ωB97M-V": 5.4, "PBE0-D3(BJ)": 4.8, "r²SCAN-D4": 5.3, "LC-ωPBE-D3(BJ)": 3.9, "ωB97M-V in C-PCM": 6.5}}], "net_reaction": {"about": "That bond's reaction with the neutral reagent, between separate molecules in the continuum with no explicit water, each at 1 mol/L but for water, which is pure. Against eight measured equilibria, ωB97M-V's net reactions are 28 kJ/mol (109%) too favourable for the four in which HF replaces a borate's OH, and 6 (47%) off on average for the rest.", "smiles": "O + [GeH3][SiH2][GeH3] >> O[SiH2][GeH3] + [GeH4]", "free_energy_at_25_C_kJ_per_mol": {"ωB97M-V": -59.7, "PBE0-D3(BJ)": -43.1, "r²SCAN-D4": -55.2, "LC-ωPBE-D3(BJ)": -50.8, "CCSD(T)": -54.7, "ωB97M-V in C-PCM": -63.8}, "energy_without_thermal_terms_by_ωB97M-V_kJ_per_mol": -42.2}, "starts_in_the_search": 9174, "series": ["Si–GeH₃, with H or GeH₃ on the centre, in which what changes is the number of GeH₃ groups on the centre", "Si(GeH₃)–GeH₃, with H or OH on the centre, in which what changes is the number of OH groups on the centre", "Si(GeH₃)–GeH₃, with H or F on the centre, in which what changes is the number of F groups on the centre", "MH₂ with two M′H₃ groups, one of which leaves, in which what changes is the elements M and M′", "SiH₂(GeH₃)–GeH₃ with each etchant"], "structures_ang": {"the separate cluster": ["Ge -1.961 -0.333 0.190", "Si 0.163 0.576 0.803", "Ge 1.845 -0.081 -0.761", "H -2.370 0.162 -1.212", "H -1.897 -1.874 0.157", "H -3.062 0.081 1.189", "H 0.534 0.108 2.167", "H 0.075 2.062 0.844", "H 1.973 -1.617 -0.805", "H 3.225 0.506 -0.394", "H 1.476 0.410 -2.177"], "the reactants' complex": ["Ge -1.280 1.883 -1.029", "Si -1.579 -0.338 -0.199", "Ge -0.292 -1.887 -1.485", "O 2.093 0.606 0.759", "O 0.590 1.956 2.357", "O 1.823 -1.815 1.612", "H 0.216 2.223 -1.171", "H -1.933 2.930 -0.103", "H -1.931 2.009 -2.424", "H -3.019 -0.704 -0.302", "H -1.198 -0.407 1.235", "H -0.903 -2.029 -2.896", "H -0.266 -3.287 -0.834", "H 1.162 -1.402 -1.645", "H 1.171 1.412 1.703", "H -0.207 1.422 2.483", "H 1.894 -2.402 0.845", "H 1.925 -0.866 1.228", "H 1.732 0.696 -0.134"], "saddle 1": ["Ge 0.813 -2.299 0.056", "Si 0.916 -0.183 -1.036", "Ge -1.025 0.397 -2.286", "O -0.552 0.423 0.775", "O 0.848 0.243 2.954", "O -0.972 2.983 0.693", "H 1.576 -2.304 1.403", "H -0.642 -2.719 0.369", "H 1.430 -3.441 -0.794", "H 1.632 0.910 -0.335", "H 1.913 -0.481 -2.148", "H -2.273 -0.368 -1.784", "H -1.356 1.904 -2.190", "H -0.891 0.073 -3.798", "H -1.367 -0.097 0.813", "H 0.287 0.283 2.103", "H 1.355 -0.577 2.867", "H -0.859 3.281 1.607", "H -0.834 1.973 0.731"], "intermediate 1": ["Ge 0.290 -2.870 1.273", "Si -0.638 -0.449 0.511", "Ge 1.536 -0.044 -0.394", "O -1.284 1.163 0.006", "O 0.205 3.358 0.671", "O -1.156 1.659 -2.679", "H -0.814 -3.738 2.009", "H 1.460 -3.016 2.330", "H 0.777 -3.941 0.214", "H -1.636 -1.246 -0.256", "H -0.901 -0.260 1.965", "H 1.781 1.345 -1.047", "H 1.871 -1.104 -1.472", "H 2.610 -0.203 0.711", "H -2.203 1.316 0.277", "H 1.061 3.172 0.257", "H -0.345 2.567 0.441", "H -1.404 0.827 -3.108", "H -1.211 1.465 -1.710"], "saddle 2": ["Ge 0.239 -2.089 1.731", "Si -1.151 -0.948 0.154", "Ge 1.252 -0.311 -1.178", "O -1.308 0.767 0.173", "O 0.725 2.298 1.340", "O -1.164 2.321 -2.148", "H -0.523 -2.991 2.744", "H 1.029 -1.064 2.583", "H 1.299 -2.981 1.041", "H -1.422 -1.726 -1.088", "H -2.505 -1.145 0.843", "H 1.188 0.576 -2.500", "H 2.017 -1.563 -1.788", "H 2.495 0.412 -0.496", "H -2.141 1.030 0.604", "H 1.544 1.915 0.991", "H 0.019 1.756 0.921", "H -0.378 1.971 -2.596", "H -1.216 1.773 -1.332"], "intermediate 2": ["Ge 1.336 0.197 -1.949", "Si -1.037 0.493 -1.934", "Ge -0.168 1.759 1.871", "O -1.714 0.048 -0.476", "O -1.007 -2.489 0.383", "O 1.389 -1.692 1.586", "H 1.920 0.634 -3.312", "H 2.023 1.033 -0.851", "H 1.714 -1.283 -1.729", "H -1.365 1.910 -2.251", "H -1.670 -0.378 -2.954", "H -0.611 2.348 3.289", "H 0.675 3.045 1.435", "H 1.106 0.975 2.453", "H -1.353 0.575 0.311", "H -1.355 -1.616 0.086", "H -1.656 -2.813 1.025", "H 1.234 -0.764 1.837", "H 0.540 -1.981 1.181"], "saddle 3": ["Ge 1.358 -1.272 -2.366", "Si 0.323 0.653 -1.390", "Ge 0.112 2.084 2.450", "O -0.424 0.261 0.017", "O 0.043 -2.246 1.003", "O -3.062 -0.388 0.048", "H 2.337 -1.945 -1.376", "H 0.315 -2.341 -2.766", "H 2.161 -0.920 -3.640", "H 1.371 1.688 -1.148", "H -0.631 1.230 -2.382", "H -0.700 1.811 3.772", "H -0.148 3.630 2.287", "H 1.576 2.116 3.034", "H -0.211 1.006 1.002", "H 0.877 -2.522 0.594", "H -0.114 -1.336 0.646", "H -2.097 -0.163 0.030", "H -3.083 -1.347 0.186"], "the products' complex": ["Ge 0.651 -2.444 0.806", "Si 1.647 -0.278 1.136", "Ge -1.064 0.445 -2.312", "O 0.570 0.871 1.449", "O 0.608 3.147 0.143", "O -1.976 0.239 1.556", "H 1.716 -3.531 0.500", "H -0.362 -2.495 -0.362", "H -0.115 -2.944 2.057", "H 2.648 -0.474 2.237", "H 2.471 -0.008 -0.087", "H 0.376 0.104 -1.902", "H -1.344 1.934 -2.036", "H -1.256 0.166 -3.813", "H -0.997 0.475 1.505", "H 0.088 2.990 -0.659", "H 0.597 2.263 0.629", "H -2.204 -0.042 0.658", "H -2.051 -0.417 -1.506"]}, "run_times": ["search by a learned potential (OrbMol-v2) plus a model of solvation, 3 runs (8 to 19 atoms): 15 to 1,317 s each on 16 vCPUs (AMD EPYC, Intel Xeon).", "convergence of saddles, with the descents to their ends, by B3LYP-D4 in C-PCM water, in PySCF, 4 runs (19 atoms): 513 to 740 s each on 8 vCPUs (AMD EPYC, Intel Xeon).", "relaxation of the lowest candidates by B3LYP-D4 in C-PCM water, in PySCF, 4 runs (19 atoms): 258 to 324 s each on 8 vCPUs (AMD EPYC, Intel Xeon).", "vibrations by B3LYP-D4 in C-PCM water, in PySCF, 7 runs (19 atoms): 330 to 543 s each on 16 vCPUs (AMD EPYC, Intel Xeon).", "def2-TZVPD single points in PySCF, in four functionals in SMD water, and in ωB97M-V also in C-PCM and a vacuum, 14 runs (3 to 19 atoms): 18 to 510 s each on 4 vCPUs (AMD EPYC, Intel Xeon).", "relaxation of the lowest candidates by B3LYP-D4 in C-PCM water, in PySCF, 5 runs (3 to 11 atoms): 17 to 51 s each on 4 vCPUs (AMD EPYC).", "vibrations by B3LYP-D4 in C-PCM water, in PySCF, 5 runs (3 to 11 atoms): 7 to 201 s each on 4 vCPUs (AMD EPYC).", "search by a learned potential (OrbMol-v2) plus a model of solvation, 3 runs (3 to 9 atoms): 10 to 30 s each on 4 vCPUs (AMD EPYC)."]}